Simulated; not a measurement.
{"formula": "Ba5Bi4", "space_group": "Cmce", "property": "refractive index and optical absorption", "method": {"name": "r²SCAN with spin–orbit coupling, by independent particles, with the shift that would give HSE06's gap without the coupling, and without excitons, local fields or phonons", "program": "dft", "known_error": "In our tests it missed 15 measured gaps of compounds of Tl, Pb or Bi by 0.4 eV on average, mostly too low, and eight refractive indices were 4% too high."}, "notes": ["Each transition is smeared by 0.1 eV, which limits how well an onset is placed.", "The remaining notes are on the crystal's structure and ground state.", "The ground state's two gaps alone don't show whether spin–orbit coupling has inverted the bands.", "Without spin–orbit coupling, the gap in r²SCAN+rVV10 of a compound of Pb, Bi or Po can be far wider than the real one, as it is in PbTe and Bi₂Te₃.", "With spin–orbit coupling a gap in r²SCAN+rVV10 is usually too narrow, unless the bands are inverted, so it needn't be nearer the real one than the gap without."], "structure": {"cell": {"a": 18.035, "b": 9.2, "c": 9.244}, "sites": [["Ba", "4a", 0, 0, 0], ["Ba", "16g", 0.146, 0.1689, 0.335], ["Bi", "8d", 0.199, 0, 0], ["Bi", "8f", 0, 0.1175, 0.6176]], "relaxed_in": "r²SCAN+rVV10", "starting_structure": "a guess, made by putting other elements into another crystal's structure, and relaxing or resizing it with learned potentials"}, "values": {"refractive_index_at_long_wavelengths": 3.65, "electronic_permittivity": 13.3, "refractive_index_at_589_nm": 3.27, "refractive_index_at_589_nm_by_polarisation": {"along a": 3.38, "along b": 3.33, "along c": 3.12}, "birefringence_at_long_wavelengths": 0.061, "birefringence_at_589_nm": 0.267, "abbe_number": null, "onset_of_direct_absorption_at_1_per_μm_eV": 0.58, "onset_above_band_gap_eV": 0.29, "onset_of_direct_absorption_at_10_per_μm_eV": 1.26, "direct_absorption_at_589_nm_per_μm": 31, "efficiency_of_an_ideal_solar_cell_0.5_μm_thick_by_direct_absorption_percent": 4.0}, "ground_state": {"method": "r²SCAN+rVV10", "program": "dft", "energy_above_hull_meV_per_atom": 0, "magnetic_order": "none"}, "notes_on_the_results": {"notes": ["Every transition is moved up by 0.21 eV, which without the coupling would make the least direct gap 0.78 eV, as in HSE06. The coupling narrows r²SCAN's least direct gap by 0.21 eV, to 0.37 eV, which the shift makes 0.58 eV. It narrows r²SCAN's band gap by 0.13 eV, and the same change turns the 0.41 eV in HSE06 into 0.29 eV.", "The polarisations' onsets lie close together: their spread, from where one reaches 1 per μm to where all do, is 0.01 eV.", "Up to 8 eV, the mean ε₂, smoothed by 0.1 eV, has peaks of 9.9 at 2.8 eV and 10 at 3.9 eV.", "Light of 589 nm lies above the direct gap, so the index there is the real part of a complex one, which we haven't tested and which can change fast with the wavelength. The mean index doesn't rise from 656 nm to 486, where it is 3.45 and 3.14, so it has no Abbe number.", "Sunlight (AM1.5G) offers 69.0 mA/cm² above the band gap of 0.29 eV, of which a film 500 nm thick on a mirror, with no reflection at its front, absorbs 63.0 by direct transitions. With only the radiative loss of a perfect absorber with that gap, a film's efficiency would be 4.0%.", "Without the coupling, by the same functional and shift, absorption would reach 1 per μm at 0.85 eV, which is 0.44 eV above its band gap of 0.41 eV; the spread between polarisations would be 0.10 eV; at 589 nm the absorption would be 35 per μm and the index 3.86; a film's efficiency would be 8.0%.", "The onsets share the error of HSE06's gap. In our tests on 27 semiconductors to which it gave under 1 eV, HSE06 missed the measured gap by 0.2 eV on average."]}, "run_times": {"this_property": ["r²SCAN single point, 2 runs (18 atoms): 23 s (3×3×3 k-mesh) and 61 s (48 k-points) on 4 vCPUs (Intel Xeon).", "r²SCAN single point with band energies, 4 runs (18 atoms, 36 k-points): from 19 s (bands at 15 k-points) to 34 s (bands at 34 k-points) on 16 vCPUs (Intel Xeon), summing to 1.7 min.", "r²SCAN single point with band energies (18 atoms, 36 k-points, bands at 7 k-points): 41 s on 4 vCPUs (Intel Xeon).", "HSE06 single point with band energies, 3 runs (18 atoms, 3×3×3 k-mesh): from 48 s (bands at 7 k-points) to 63 s (bands at 8 k-points) on 32 vCPUs (Intel Xeon), summing to 2.8 min.", "r²SCAN+SOC single point with band energies (18 atoms, 3×3×3 k-mesh, with a search for the band edges over many further k-points): 61 s on 16 vCPUs (Intel Xeon).", "r²SCAN+SOC ground state and band symmetries (18 atoms, 4×4×4 k-mesh): 13 min on 16 vCPUs (Intel Xeon).", "r²SCAN+SOC single point with independent-particle optics (18 atoms, 48 k-points, 384-point k-mesh for the optics, 574 bands): 33 min on 16 vCPUs (Intel Xeon).", "r²SCAN single point with independent-particle optics (18 atoms, 48 k-points, 384-point k-mesh for the optics, 287 bands): 2.4 min on 16 vCPUs (Intel Xeon).", "r²SCAN single point with independent-particle optics (18 atoms, 48 k-points, 24-point k-mesh for the optics, 287 bands, k·p interpolation between the k-points): 4.5 min on 4 vCPUs (Intel Xeon).", "Together these used 16 vCPU-hours."]}}